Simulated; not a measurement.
{"formula": "Y2HfO5", "space_group": "Cmcm", "property": "electric field gradients and quadrupole couplings", "method": {"name": "r²SCAN", "program": "dft", "known_error": "In our tests on 74 crystals, 83 quadrupole couplings of various elements lay typically 10% from the measured ones, and within 25% four times in five, though small ones can be far off."}, "notes": ["The gradients are for atoms at rest. Vzz is the tensor's principal value of largest size. A coupling is the size of eQVzz/h, for the isotope's tabulated quadrupole moment Q (Stone, IAEA, INDC(NDS)-0833, 2021). A site's number counts its element's sites in the structure's order.", "Spin–orbit coupling is left out, which can move the gradients at and beside Hf. In our tests it moved some heavy elements' by next to nothing, and Bi's in Bi₂Se₃ by over half.", "The remaining notes are on the crystal's structure and ground state.", "The gap in r²SCAN is typically 20 to 30% too narrow, by our tests."], "caution": "Some of these results are doubtful; see the notes after them.", "values": {"sites": {"Y": {"Vzz_1e21_V_per_m2": 6.11, "asymmetry": 0.45}, "Hf": {"Vzz_1e21_V_per_m2": 20.4, "asymmetry": 0.99, "isotope": "177Hf", "quadrupole_coupling_size_MHz": 1666, "highest_NQR_line_MHz": 319}, "O1": {"Vzz_1e21_V_per_m2": -1.69, "asymmetry": 0.82, "Vzz_axis": "along c", "isotope": "17O", "quadrupole_coupling_size_MHz": 1.05, "highest_NQR_line_MHz": 0.285}, "O2": {"Vzz_1e21_V_per_m2": 2.16, "asymmetry": 0.49, "Vzz_axis": "along a", "isotope": "17O", "quadrupole_coupling_size_MHz": 1.34, "highest_NQR_line_MHz": 0.384}, "O3": {"Vzz_1e21_V_per_m2": -1.27, "asymmetry": 0.87, "Vzz_axis": "along a", "isotope": "17O", "quadrupole_coupling_size_MHz": 0.784, "highest_NQR_line_MHz": 0.212}}}, "structure": {"cell": {"a": 4.09, "b": 11.188, "c": 10.835}, "sites": [["Y", "8f", 0, 0.1395, 0.0662], ["Hf", "4c", 0, 0.8231, 0.25], ["O", "4c", 0, 0.2653, 0.25], ["O", "8f", 0, 0.0486, 0.6191], ["O", "8f", 0, 0.2909, 0.5875]], "relaxed_in": "r²SCAN", "starting_structure": "a calculated one from the Materials Project"}, "ground_state": {"method": "r²SCAN", "program": "dft", "energy_above_hull_meV_per_atom": 50, "magnetic_order": "none"}, "notes_on_the_results": {"notes": ["By Löwdin's projections, O1's p orbital along the axis of Vzz holds 1.70 electrons, and the two across it 1.67 each on average; O2's p orbital along the axis of Vzz holds 1.67 electrons, and the two across it 1.67 each on average; O3's p orbital along the axis of Vzz holds 1.67 electrons, and the two across it 1.68 each on average. These counts move charge from anions to cations, so they compare only between sites with like neighbours, and to about 0.03 electron. In our tests an imbalance of under 0.2 electron followed the gradient poorly.", "Where the asymmetry is near 1, Vzz's sign and axis say little.", "The remaining notes are on the crystal's structure and ground state.", "Another structure of this formula, one from the Materials Project in space group Pnma, lies 18 meV per atom below the crystal."]}, "run_times": {"this_property": ["r²SCAN single point with electric field gradients (16 atoms, 180 k-points): 15 s on 4 vCPUs (AMD EPYC).", "r²SCAN single point (16 atoms, 180 k-points): 15 s on 4 vCPUs (AMD EPYC).", "Together these used 2.0 vCPU-minutes."]}}